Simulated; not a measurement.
{"material": "amorphous Ga₉Se₈₁Te₁₀", "family": "selector and phase-change alloys", "design": {"base": "Se", "second": "Ga", "second_percent": 9, "third": "Te", "third_percent": 10, "fourth": null, "fourth_percent": 0}, "nominal_atomic_percent": {"Ga": 9.0, "Se": 81.0, "Te": 10.0}, "method": "One cell of this glass. A learned potential (a NEP) made a melt of about 100 atoms at 1400 K. The DFT code then cooled it on r²SCAN+rVV10's own forces, from 1200 to 300 K at 14 K/ps under 0.3 GPa, at Γ, with large-core PAW datasets, a cutoff of 300 eV, a smearing of 0.15 eV, steps of 10 fs and a loose convergence of the electrons. It then relaxed the atoms and the volume at 0 K, with its usual datasets. One cell's values scatter about the glass's. The load was chosen to bring six trial glasses near their measured densities when a learned potential cooled them. So fast a quench leaves more disorder than a real glass has, and the composition may really crystallise or unmix. The DFT code calculated the cells in r²SCAN+rVV10 at Γ, without spin. A cell counts as relaxed if no force is over 0.15 eV/Å. A learned potential proposes how the ions follow a strain or a field, and directions in which it slides are pinned. That can leave one cell's modulus a fifth too high. The moduli are Voigt's averages, an upper bound. Neighbours are counted within 0.4 Å of the sum of their covalent radii but not across four-membered rings, and their means are over the atoms. The mean bond length averages each kind of bond's median. The formation energy is from the elements' crystals, in the same build and at the same cutoff but on their own k-meshes, with no correction. The electrons' responses are plain r²SCAN's. ε∞ and the Born charges are by perturbation theory, on a shifted 2×2×2 mesh. The spectrum is the DFT code's, of independent electrons on a 2×2×2 mesh, with the empty bands raised by HSE06's shift. Tauc's line is fitted where α is 100,000 to 400,000 per cm. The index is at 1550 nm, from that spectrum alone. The index leaves out the defects' absorption, below the Tauc gap or under 0.25 eV in r²SCAN. From that cut up to the foot of the range of Tauc's fit, or to 0.2 eV above the cut if that is higher, ε₂ is capped by a curve of Tauc's form, (1 − cut/E)², which is scaled to meet the spectrum there, so that ε₂ falls to zero with no step. That shape is a choice. The cut, and the share of ε₂ that the cap keeps, are the whole glass's. A nearly gapless cell's index can be a fifth from the others'. The gap between a cell's HSE06 levels is left out where its gap at Γ in r²SCAN+rVV10 is under 0.25 eV, as such a cell may have a lower state with spin.", "check_against_measurements": "None of these values has been checked against measurements.", "atoms_in_the_cell": {"Ga": 8, "Se": 79, "Te": 10}, "density_g_per_cm3": 4.43, "youngs_modulus_gpa": null, "mean_coordination": 2.247, "mean_bond_length_angstrom": 2.415, "formation_energy_ev_per_atom": -0.047, "refractive_index": 2.759, "tauc_gap_ev": 1.393, "bulk_modulus_gpa": null, "shear_modulus_gpa": null, "hse06_gap_between_levels_at_gamma_ev": null, "failures": ["It gave no response to a field. Its gap in r²SCAN is under 0.25 eV, at Γ or on a 2×2×2 mesh, which is too narrow for a response to a field."], "structure_relaxed_by_dft": {"cubic_cell_side_angstrom": 14.464, "positions_angstrom": {"Ga": [[8.206, 3.228, 7.81], [9.796, 3.652, 11.05], [12.946, 2.945, 9.579], [11.38, 5.614, 8.058], [6.078, 5.748, 10.533], [6.852, 4.496, 5.065], [11.434, 11.494, 0.234], [6.766, 2.583, 11.482]], "Se": [[9.266, 1.529, 0.143], [10.918, 2.003, 1.74], [10.143, 0.013, 2.965], [5.185, 7.893, 10.031], [13.51, 5.152, 8.945], [0.384, 1.464, 9.619], [7.765, 10.059, 3.636], [10.234, 0.218, 5.24], [7.342, 6.262, 12.504], [13.859, 6.828, 3.855], [4.535, 13.322, 2.567], [13.852, 4.48, 1.079], [7.639, 5.527, 8.48], [12.09, 13.093, 5.619], [5.205, 2.495, 0.958], [2.209, 2.555, 6.385], [11.622, 1.883, 7.725], [4.557, 1.048, 13.663], [6.137, 9.845, 7.029], [11.11, 7.7, 6.941], [0.263, 12.522, 1.251], [4.882, 3.734, 10.716], [5.279, 4.891, 6.87], [0.734, 8.679, 0.552], [6.522, 12.106, 7.605], [1.946, 6.052, 11.689], [0.023, 7.366, 12.016], [8.765, 5.989, 5.144], [7.122, 2.265, 5.958], [2.726, 0.384, 5.667], [11.799, 2.604, 11.657], [9.265, 12.337, 14.024], [3.113, 0.061, 11.057], [12.392, 5.238, 4.719], [6.971, 9.863, 13.964], [5.699, 9.865, 4.721], [13.384, 13.687, 7.433], [3.378, 7.25, 8.698], [0.199, 8.486, 7.945], [1.653, 2.769, 13.184], [8.525, 1.936, 9.807], [12.934, 5.573, 12.028], [12.12, 5.461, 14.266], [6.097, 4.716, 2.798], [9.751, 5.8, 9.902], [3.555, 10.831, 10.129], [0.428, 11.831, 11.976], [5.478, 8.729, 0.912], [12.477, 12.243, 9.153], [2.224, 2.672, 8.753], [11.279, 10.377, 2.373], [4.308, 6.19, 3.017], [6.636, 0.534, 12.68], [2.391, 4.874, 13.7], [4.361, 7.048, 6.588], [4.055, 7.82, 13.731], [12.248, 10.034, 12.917], [8.23, 4.105, 12.949], [2.427, 9.489, 13.572], [2.489, 4.825, 3.741], [5.631, 11.671, 13.209], [2.182, 10.541, 3.592], [0.234, 10.817, 4.882], [13.907, 2.301, 6.459], [5.727, 11.51, 10.892], [7.963, 12.401, 3.599], [1.932, 1.508, 2.02], [11.357, 8.17, 1.566], [12.4, 8.81, 8.568], [14.11, 2.374, 0.142], [6.709, 13.128, 1.744], [9.447, 5.354, 2.954], [8.962, 11.797, 10.646], [1.904, 8.464, 2.558], [9.139, 7.223, 1.63], [12.809, 13.512, 0.277], [0.929, 10.552, 7.109], [10.08, 14.357, 13.095], [10.423, 3.731, 6.75]], "Te": [[9.012, 12.26, 8.122], [0.863, 14.035, 3.33], [4.29, 1.367, 3.186], [10.189, 8.558, 12.918], [12.904, 13.383, 11.393], [9.371, 9.271, 10.383], [1.966, 13.4, 13.174], [2.853, 13.019, 9.076], [1.362, 6.378, 5.412], [13.334, 2.942, 4.098]]}}, "notes_on_the_results": {"why_null": "Values of hse06_gap_between_levels_at_gamma_ev that aren't known to be sound are left out. Values of youngs_modulus_gpa, bulk_modulus_gpa and shear_modulus_gpa that aren't known to be sound are left out."}, "run_times": ["melt and quench on a learned NEP in LAMMPS, and an anneal on PET-MAD-S 1.6, of which only 4 hot melts are used here, 6 runs (97 to 103 atoms): 671 to 1,353 s each on 4 vCPUs (AMD EPYC, Intel Xeon).", "r²SCAN+rVV10 dynamics in the DFT code, for one of a quench's four stages, 16 runs (97 to 103 atoms): 189 to 286 s each on one H100.", "r²SCAN+rVV10 relaxation, 4 runs (97 to 103 atoms): 140 to 218 s each on 8 vCPUs (AMD EPYC).", "r²SCAN optical spectrum and HSE06 levels in the DFT code, 4 runs (97 to 103 atoms): 176 to 478 s each on 16 vCPUs (AMD EPYC).", "r²SCAN+rVV10 elastic constants in the DFT code, with the ions' moves proposed by the learned potential PET-MAD-S 1.6, 4 runs (97 to 103 atoms): 183 to 372 s each on 16 vCPUs (AMD EPYC, Intel Xeon).", "r²SCAN response to a field in the DFT code (97 atoms): 37 s on one H100.", "r²SCAN+rVV10 force constants in the DFT code, along moves proposed by the learned potential PET-MAD-S 1.6 (97 atoms): 386 s on 16 vCPUs (Intel Xeon)."]}